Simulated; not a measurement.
{"material": "amorphous Ga₃₀Ge₁₀Te₄₄Se₁₆", "nominal_atomic_percent": {"Ga": 30.0, "Ge": 10.0, "Se": 16.0, "Te": 44.0}, "how_its_cells_were_made": "A learned potential (a NEP) cooled 6 melts of about 100 atoms (starting temperature 1200 K) at 0.7 K/ps, under 0.3 GPa, and another, PET-MAD, annealed them. VASP, in r²SCAN+rVV10 without spin, then relaxed each glass's atoms and volume at 0 K. The melts were cooled under a load, which was chosen to bring six trial glasses near their measured densities. So fast a quench leaves more disorder than a real glass has, and the composition may really crystallise or unmix.", "cell": "Number 4 of 6. One cell's values scatter about the glass's.", "atoms_in_the_cell": {"Ga": 30, "Ge": 10, "Se": 16, "Te": 44}, "structure": {"method": "A learned potential's quench, last relaxed in r²SCAN+rVV10 by our DFT code.", "cubic_cell_side_angstrom": 14.575, "positions_angstrom": {"Ga": [[12.83, 13.85, 1.27], [5.2, 11.51, 5.61], [4.41, 13.45, 2.43], [1.52, 5.29, 3.03], [1.5, 4.5, 13.63], [10.92, 0.21, 9.68], [7.82, 7.9, 0.82], [5.43, 5.2, 8.39], [10.75, 2.32, 6.57], [13.15, 6.84, 4.5], [4.24, 14.51, 13.0], [8.37, 4.42, 3.33], [9.65, 8.37, 3.63], [1.4, 12.23, 7.17], [12.87, 3.0, 3.83], [4.29, 0.71, 6.18], [14.32, 7.81, 7.83], [3.81, 11.0, 11.89], [7.69, 6.16, 11.95], [14.07, 7.03, 11.78], [9.99, 0.25, 13.23], [1.97, 12.12, 14.22], [8.32, 2.83, 10.31], [6.5, 9.09, 9.14], [7.12, 1.67, 0.8], [10.56, 10.68, 9.35], [5.02, 3.54, 11.91], [8.77, 10.61, 6.63], [5.25, 5.21, 0.86], [0.53, 1.09, 6.7]], "Ge": [[11.6, 8.81, 0.71], [1.01, 14.54, 4.54], [13.83, 9.53, 14.44], [1.47, 8.44, 0.08], [7.56, 14.11, 7.48], [11.97, 8.25, 7.49], [10.41, 11.16, 1.06], [11.93, 12.03, 12.78], [11.39, 4.45, 10.47], [3.36, 8.57, 8.54]], "Se": [[4.55, 9.02, 10.67], [5.93, 1.68, 13.18], [0.65, 7.57, 5.6], [11.82, 12.51, 10.34], [5.92, 3.05, 9.7], [2.97, 14.12, 0.52], [3.32, 0.59, 3.91], [5.48, 5.64, 12.97], [11.4, 6.39, 6.07], [1.79, 6.82, 12.86], [3.33, 10.06, 14.24], [9.06, 4.19, 12.14], [6.37, 3.49, 2.25], [7.92, 4.97, 5.56], [8.84, 0.48, 10.95], [13.57, 5.12, 2.79]], "Te": [[9.64, 2.02, 0.42], [2.24, 0.51, 11.42], [10.25, 2.47, 3.95], [6.87, 13.96, 1.89], [10.93, 13.05, 2.78], [7.67, 12.5, 5.25], [2.67, 2.5, 7.26], [2.48, 3.47, 11.39], [14.38, 1.18, 2.46], [4.04, 12.94, 7.52], [3.05, 6.03, 9.13], [7.96, 11.24, 9.19], [9.69, 3.96, 8.33], [6.67, 1.64, 6.14], [9.68, 6.23, 1.98], [0.62, 11.99, 4.72], [14.57, 11.7, 1.24], [9.27, 12.25, 13.44], [1.91, 5.0, 5.7], [1.52, 12.28, 11.62], [14.5, 13.91, 8.45], [12.69, 0.09, 13.34], [1.12, 9.93, 8.75], [1.89, 7.85, 2.55], [7.46, 6.67, 9.31], [2.91, 3.86, 1.19], [12.64, 2.03, 10.3], [5.36, 5.11, 5.76], [5.75, 12.53, 12.35], [12.22, 9.1, 3.38], [5.29, 8.98, 6.68], [4.22, 11.02, 3.29], [14.09, 5.77, 9.5], [10.9, 8.16, 9.85], [10.34, 14.37, 7.14], [13.31, 3.01, 6.43], [11.44, 10.8, 6.79], [8.23, 10.18, 2.21], [8.28, 8.19, 5.87], [12.39, 6.14, 13.57], [8.46, 8.4, 12.93], [13.62, 3.68, 13.88], [5.5, 7.52, 1.87], [13.64, 9.59, 11.85]]}}, "density": {"method": "The volume that VASP's r²SCAN+rVV10 gave after the learned potential's quench.", "known_error": "It was about 4% under the measured density in 32 chalcogenide glasses and films.", "g_per_cm3": 5.2}, "thermal_conductivity": {"method": "Calculated by the harmonic theory of Allen and Feldman, in r²SCAN+rVV10 without spin, by our plane-wave PAW DFT code. That relaxed the cell's atoms again at its volume, to 0.003 eV/Å, and found its force constants by perturbation theory, at 420 eV and Γ. They were interpolated to 4×4×4 wavevectors, with the long-ranged forces of the Born charges. A mode's diffusivity sums its couplings to the others by the heat flux, and we gave that sum's delta function a Gaussian's standard deviation of 0.39 meV, which is four spacings of the lower half of the modes. The modes have Bose–Einstein statistics, and the structure is frozen at every temperature. Anharmonicity, the long free paths of sound waves, any electrons' heat and a film's interfaces are left out.", "known_error": "It usually reads low, and it failed its check on changes. For about 35 chalcogenide glasses and films at room temperature, it gave a median of about 0.75 of the measured value, and 0.6 to 1.15 for eight in ten. Most bulk selenides read about 0.7, as did Ge₂Sb₂Te₅, the best-measured film, while one laboratory's films and two Te-rich glasses mostly read high. It followed the changes among bulk Ge–Ga–Se glasses, but among like tellurides it did worse than assuming none. Other temperatures are unchecked, and many such glasses soften or crystallise below 600 K.", "at_300_k_w_per_m_k": 0.168, "along_x_y_and_z_at_300_k_w_per_m_k": [0.166, 0.177, 0.162], "by_temperature_w_per_m_k": {"100 K": 0.152, "150 K": 0.161, "200 K": 0.165, "250 K": 0.167, "300 K": 0.168, "400 K": 0.17, "500 K": 0.17, "600 K": 0.17}}, "dielectric_response": {"method": "Perturbation theory in r²SCAN+rVV10 by our DFT code, on one shifted k-point, with the ions' part from the harmonic modes at Γ. One soft mode can dominate that part in a cell.", "known_error": "These weren't checked against measurements, and defect levels in a quenched cell's gap can inflate them. In 99 chalcogenide cells the electronic constant was a median 6% above that of a method in VASP, and the static one 9%. In this cell, the program warned that the k-points may be too few for this response.", "electronic_dielectric_constant": 10.3, "static_dielectric_constant": 15.7, "mean_born_charges_e": {"Ga": 2.47, "Ge": 1.79, "Se": -2.08, "Te": -1.33}}, "run_times": ["r²SCAN+rVV10 relaxation, perturbation theory with a field and Allen–Feldman sums in our DFT code (100 atoms): 3,816 s on 16 vCPUs (AMD EPYC)."]}